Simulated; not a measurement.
{"formula": "CaHfAs2", "space_group": "R-3m", "property": "electric field gradients and quadrupole couplings", "method": {"name": "r²SCAN", "program": "dft", "known_error": "In our tests on 74 crystals, 83 quadrupole couplings of various elements lay typically 10% from the measured ones, and within 25% four times in five, though small ones can be far off."}, "notes": ["The gradients are for atoms at rest. Vzz is the tensor's principal value of largest size. A coupling is the size of eQVzz/h, for the isotope's tabulated quadrupole moment Q (Stone, IAEA, INDC(NDS)-0833, 2021).", "Spin–orbit coupling is left out, which can move the gradients at and beside Hf. In our tests it moved some heavy elements' by next to nothing, and Bi's in Bi₂Se₃ by over half."], "caution": "Some of these results are doubtful; see the notes after them.", "values": {"sites": {"Ca": {"Vzz_1e21_V_per_m2": -0.09, "asymmetry": 0.0, "isotope": "43Ca", "quadrupole_coupling_size_MHz": 0.09, "highest_NQR_line_MHz": 0.019}, "Hf": {"Vzz_1e21_V_per_m2": -4.64, "asymmetry": 0.0, "isotope": "177Hf", "quadrupole_coupling_size_MHz": 378, "highest_NQR_line_MHz": 81.1}, "As": {"Vzz_1e21_V_per_m2": -1.51, "asymmetry": 0.0, "Vzz_axis": "along c", "isotope": "75As", "quadrupole_coupling_size_MHz": 11.4, "highest_NQR_line_MHz": 5.68}}}, "structure": {"cell": {"a": 3.941, "c": 20.302}, "sites": [["Ca", "3a", 0, 0, 0], ["Hf", "3b", 0, 0, 0.5], ["As", "6c", 0, 0, 0.2413]], "relaxed_in": "r²SCAN", "starting_structure": "a calculated one from the Alexandria database"}, "ground_state": {"method": "r²SCAN", "program": "dft", "energy_above_hull_meV_per_atom": 0, "magnetic_order": "none"}, "notes_on_the_results": {"notes": ["By Löwdin's projections, As's p orbital along the axis of Vzz holds 1.37 electrons, and the two across it 1.35 each on average. These counts move charge from anions to cations, so they compare only between sites with like neighbours, and to about 0.03 electron. In our tests an imbalance of under 0.2 electron followed the gradient poorly.", "At Ca and Hf, a coarser mesh of k-points may change the gradient by up to a quarter, or by 0.04 × 10²¹ V/m² where it is small."]}, "run_times": {"this_property": ["r²SCAN single point with electric field gradients (4 atoms, 10,976 k-points): 21 s on 16 vCPUs (AMD EPYC).", "r²SCAN single point with electric field gradients (4 atoms, 4,624 k-points): 35 s on 4 vCPUs (AMD EPYC).", "r²SCAN single point (4 atoms, 2,704 k-points): 19 s on 4 vCPUs (AMD EPYC).", "Together these used 9.2 vCPU-minutes."]}}